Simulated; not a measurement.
{"formula": "Cr2AlB2", "space_group": "Cmmm", "property": "magnetocrystalline anisotropy and orbital moments", "method": {"name": "r²SCAN with spin–orbit coupling, by second variation with a local stand-in for r²SCAN's exchange–correlation kernel in the spins' response", "program": "dft", "known_error": "On 20 ferromagnetic metals in our tests, given their measured structures and orders, it had the measured easy direction for 15 and the anisotropy constant within a factor of two for 10, but another order can reverse its sign."}, "notes": ["In the calculated order, spins are opposed in half of the Cr–Cr pairs at 2.68 Å and in all at 2.92 Å. The real crystal's pattern can be another.", "Orbital moments are means over a site's atoms, within atomic spheres, in second variation, and positive where parallel to the atom's spin.", "The finest k-mesh has 3,200 points, with 63 empty bands and a smearing of 0.1 eV.", "The anisotropy is for 0 K, and includes the dipolar energy. We haven't tested the orbital moments against measurements.", "The remaining notes are on the crystal's structure and ground state.", "r²SCAN can give a metal moments that are too large, or that the real one lacks, and can choose the wrong order."], "caution": "Some of these results are doubtful; see the notes after them.", "structure": {"cell": {"a": 2.917, "b": 10.999, "c": 2.928}, "sites": [["Cr", "4i", 0, 0.1478, 0], ["Al", "2c", 0.5, 0, 0.5], ["B", "4j", 0, 0.2945, 0.5]], "relaxed_in": "r²SCAN", "starting_structure": "a calculated one from the Materials Project"}, "values": {"anisotropy_constant_MJ_per_m3": 0.27, "anisotropy_energy_meV_per_magnetic_atom": 0.039, "easy_axis": "[−0.07 1 0]", "hard_axis": "c", "direction_is_clear_of_the_k_point_error": true, "orbital_moments_μB": {"spins along [−0.07 1 0]": {"Cr": 0.003}, "spins along [1 0 0]": {"Cr": 0.003}}}, "ground_state": {"method": "r²SCAN", "program": "dft", "energy_above_hull_meV_per_atom": 0, "magnetic_order": "antiferromagnetic"}, "notes_on_the_results": {"notes": ["Spin–orbit coupling is added to the collinear state by second variation. In r²SCAN the spin moments within atomic spheres are Cr ±0.76 μB.", "The easiest direction is [−0.07 1 0]. Spins along [1 0 0] cost 0.0390 meV per magnetic atom more, and along c, the hardest, 0.0588. The barrier between the first two is K = 0.266 MJ/m³, to within about 0.003 from the k-points and their smearing. The order has less symmetry than the crystal, and this is for the domain whose spins are reversed by the shortest step along [1 −1 0] and kept by that along [110].", "In meV per magnetic atom, the energy along [1 0 0] less that along [−0.07 1 0] is made of +0.0366 from spin–orbit coupling in second variation and +0.0024 from the dipolar fields of every atom's moment (without a sample's shape). Half the change in each element's spin–orbit energy is Cr +0.0357, Al +0.0002, B +0.0000. That splits what two elements cause together equally between them, and would add up to the first part if second order were exact.", "The DFT code's own check of how the spins respond is poor here, so second variation may be far off a self-consistent result."]}, "run_times": {"this_property": ["r²SCAN single point with force-theorem magnetic anisotropy, 2 runs (10 atoms, 400 k-points, spin-polarised): 59 s and 61 s (3,200-point k-mesh for the non-self-consistent bands) on 16 vCPUs (AMD EPYC).", "pymatgen, Ewald sums of magnetic dipoles: 1 s on 4 vCPUs (AMD EPYC).", "Together these used 32 vCPU-minutes."]}}